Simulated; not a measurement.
{"formula": "AuIn5Se8", "space_group": "C2", "property": "Mössbauer parameters", "of": {"nucleus": "197Au"}, "method": {"name": "r²SCAN+rVV10", "program": "dft", "known_error": "Those of linear gold(I) were 11 to 38% too small, and those of square-planar gold(III) up to 1.9 mm/s off, most of all where the measured one is near zero."}, "notes": ["Spin–orbit coupling is left out, which can move the gradients at and beside Au and In. In our tests it moved some heavy elements' by next to nothing, and Bi's in Bi₂Se₃ by over half.", "The line was fitted to shifts from −1.47 to +2.45 mm/s, so one outside that range may be further off."], "caution": "The crystal's structure or ground state is in some doubt; see the notes after the results.", "structure": {"cell": {"a": 8.226, "b": 11.602, "c": 8.246, "beta": 90.37}, "sites": [["Au", "2a", 0, 0, 0], ["In", "2a", 0, 0.479, 0], ["In", "2b", 0, 0.489, 0.5], ["In", "2b", 0, 1.0041, 0.5], ["In", "4c", 0.2374, 0.2408, 0.2398], ["Se", "4c", 0.0162, 0.6253, 0.2478], ["Se", "4c", 0.0344, 0.1327, 0.7508], ["Se", "4c", 0.2428, 0.8553, 0.0261], ["Se", "4c", 0.2442, 0.8569, 0.481]], "relaxed_in": "r²SCAN+rVV10", "starting_structure": "a guess, made by putting other elements into another crystal's structure, and relaxing or resizing it with learned potentials"}, "values": {"sites": {"Au": {"isomer_shift_mm_per_s": null, "quadrupole_splitting_mm_per_s": 0.55, "Vzz_1e21_V_per_m2": 5.05, "asymmetry": 0.41, "Vzz_axis": "at 85° to its shortest bond (to Se)"}}}, "ground_state": {"method": "r²SCAN+rVV10", "program": "dft", "energy_above_hull_meV_per_atom": 25, "magnetic_order": "none"}, "notes_on_the_results": {"notes": ["The parameters are for atoms at rest. Velocities are for the γ ray of 77.3 keV. The splitting has the sign of eQVzz, for the ground level's tabulated quadrupole moment Q of +547 mb (Stone, IAEA, INDC(NDS)-0833, 2021).", "At Au the isomer shift comes out as −2.12 mm/s.", "By Löwdin's projections in the DFT code, Au's d orbitals hold 9.79 electrons, and dxy + dx²−y² − (dxz + dyz)/2 − dz² is −0.01, with z along the axis of Vzz. These counts move charge from anions to cations, so they compare only between sites with like neighbours, and to about 0.03 electron. A positive imbalance makes Vzz more positive, but uneven p orbitals, which aren't counted, often outweigh it.", "The isomer shift is against a source in Pt, from the density at the nucleus by a straight line that is fitted to the measured shifts of 12 sites. It misses those by nearly a fifth of their range, so the shift isn't given as a value.", "The remaining notes are on the crystal's structure and ground state.", "In r²SCAN+rVV10, a gap as narrow as this crystal's is often half the real one, or less."]}, "run_times": {"this_property": ["r²SCAN+rVV10 single point with electric field gradients (14 atoms, 128 k-points): 2.1 min on 4 vCPUs (Intel Xeon).", "r²SCAN+rVV10 single point (14 atoms, 128 k-points): 34 s on 16 vCPUs (AMD EPYC).", "Together these used 18 vCPU-minutes."]}}